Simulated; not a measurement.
{"formula": "ScZrCo", "space_group": "Cm", "property": "orbital make-up of the electronic states", "method": {"name": "r²SCAN, with Löwdin's projections of the states", "program": "our DFT code", "known_error": "In our tests on 61 crystals, our DFT code and VASP agreed within 0.05 eV on a centre and 1 point on a share nine times in ten, but another choice of orbitals often changes a share by 10 to 60% of itself, and typically moves a centre by 0.1 eV, or by 0.3 for an early metal's d and 0.7 for a metal's p."}, "notes": ["Our DFT code projects the states on free atoms' orbitals, made orthogonal by Löwdin's method, and our own script averages over energy, so counts and shares are approximate.", "A shell's centre is the mean energy of the middle 80% of its filled states, over all its element's atoms, and its marks are the means around their 10% and 90% points. Its count includes its share of the bonds, so a formally empty shell has one too.", "Energies are from the Fermi level, and states are counted down to −12 eV, or −17 for Sc 3d and Zr 4d. A shell may have gaps between its marks, so its centre is a mean and needn't be a level. Weight in a distant band can pull a mark far out, and the centre too.", "Densities of states are of both spins, and are converged to about 5%, except beside narrow peaks and in dips. Those at the Fermi level are averaged over about 0.1 eV, so beside a steep edge they take in its tail.", "The rest of the states lies in shells that aren't named, such as most elements' outer s, or in no orbital, as between the atoms. Most metals' empty p shells aren't projected on, so their neighbours' counts and shares take in part of that weight.", "The d shell of Sc is wide enough to take in part of the neighbours' states, so its weight in the filled states and at the Fermi level can be too high.", "The remaining notes are on the crystal's structure and ground state.", "r²SCAN puts the magnetic metals Cr, Fe and Co too low in energy beside many of their compounds, so one that has been made can seem unstable, most of all where that element is among its competing phases.", "r²SCAN can give a metal moments that are too large, or that the real one lacks, and can choose the wrong order."], "structure": {"cell": {"a": 11.318, "b": 3.283, "c": 7.362, "beta": 123.71}, "sites": [["Sc", "2a", 0, 0, 0], ["Sc", "2a", 0.4344, 0, 0.321], ["Zr", "2a", 0.1839, 0, 0.7759], ["Zr", "2a", 0.7561, 0, 0.4585], ["Co", "2a", 0.4642, 0, 0.6974], ["Co", "2a", 0.7202, 0, 0.0795]], "relaxed_in": "r²SCAN", "starting_structure": "a calculated one from the Alexandria database"}, "values": {"filled_shells": {"Sc 3d": {"electrons_per_atom": 1.9, "centre_eV": -1.56, "lower_mark_eV": -3.2, "upper_mark_eV": -0.3}, "Zr 4d": {"electrons_per_atom": 3.2, "centre_eV": -1.77, "lower_mark_eV": -3.3, "upper_mark_eV": -0.4}, "Co 3d": {"electrons_per_atom": 7.9, "centre_eV": -2.08, "lower_mark_eV": -3.1, "upper_mark_eV": -1.1}}, "states_at_the_fermi_level_per_eV_per_atom": 0.74, "mean_states_per_eV_per_atom_in_ranges_from_the_fermi_level": {"−1.5 to 0 eV": 1.11, "−0.3 to 0 eV": 0.68, "0 to 0.3 eV": 0.72, "0 to 1.5 eV": 1.07}, "shares_at_the_fermi_level_percent": {"Zr 4d": 40, "Sc 3d": 27, "Co 3d": 16, "the rest": 16}, "states_at_the_fermi_level_per_eV_per_atom_of_its_element": {"Sc 3d": 0.59, "Zr 4d": 0.9, "Co 3d": 0.36}}, "ground_state": {"method": "r²SCAN", "program": "our DFT code", "energy_above_hull_meV_per_atom": 78, "magnetic_order": "antiferromagnetic"}, "notes_on_the_results": {"notes": ["Within 1.5 eV of the Fermi level the density of states, per eV and atom and averaged over about 0.1 eV, is highest (2.40) at the lower end of that range. Within 1.5 eV of the Fermi level it is lowest (0.68) at −0.25 eV.", "The remaining notes are on the crystal's structure and ground state.", "Another structure of this formula, one from our own calculations in space group Pnma, lies 22 meV per atom below the crystal."]}, "run_times": {"this_property": ["Our DFT code, r²SCAN single point with density of states (12 atoms, 484 k-points, 2,646-point k-mesh for the density of states, spin-polarised): 6.5 min on 16 vCPUs (AMD EPYC)."]}}